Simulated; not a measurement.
{"formula": "Hf2N2S", "space_group": "P-3m1", "property": "point defect", "of": {"defect": "interstitial Hf"}, "method": {"name": "r²SCAN supercell at one k-point, searched from several starting structures in PBEsol, corrected for its size, and set against HSE06's band edges", "program": "VASP 6.6.1, with our DFT code for the band edges and the permittivity, and pydefect 0.10.1 for the correction"}, "notes": ["Charges from +4 to 0 were calculated, in a supercell of 60 atoms whose images lie 9.6 Å apart. There, at one mean-value k-point, away from Γ, VASP relaxed 15 defect structures with PBEsol, and then, with r²SCAN, the best at each charge that the defect held. A relaxation stops, often at its first step in the second functional, once it is predicted to gain under 4 meV more in the first or 8 meV in the second, and that gain is counted. One that runs out of steps may have up to 50 meV left. The size correction (after Kumagai and Oba) uses a static permittivity of 21 to 25 by axis.", "N₂ is taken as no richer than at 1000 K and 1 bar, and all else is at 0 K.", "The remaining notes are on the crystal's structure and ground state.", "A real form can lie above another if it is made at high pressure or temperature. DFT can also misrank two forms, as r²SCAN puts rutile above anatase, and hcp Co above bcc.", "The gap in r²SCAN is typically 20 to 30% too narrow, by our tests."], "caution": "Some of these results are doubtful; see the notes after them.", "structure": {"cell": {"a": 3.579, "c": 6.418}, "sites": [["Hf", "2d", "1/3", "2/3", 0.2966], ["N", "2d", "1/3", "2/3", 0.6342], ["S", "1a", 0, 0, 0]], "relaxed_in": "r²SCAN", "starting_structure": "a calculated one from the Materials Project"}, "values": {"host_band_gap_eV": 1.76, "stable_charges": [4, 3, 2, 0], "further_charges_may_be_stable": true, "transition_levels": [{"charges": "+4/+3", "above_valence_band_eV": 0.55, "below_conduction_band_eV": 1.22}, {"charges": "+3/+2", "above_valence_band_eV": 0.6, "below_conduction_band_eV": 1.17}, {"charges": "+2/0", "above_valence_band_eV": 1.29, "below_conduction_band_eV": 0.47}], "formation_energy_with_fermi_level_at_valence_band_top_eV": {"+4": 2.37, "+3": 2.92, "+2": 3.52, "+1": 4.82, "0": 6.1}, "formation_energy_with_fermi_level_in_mid_gap_eV": 5.28, "growth_for_these_energies": {"favours_the_defect": "most", "chemical_potentials_from_elements_at_0_K_eV": {"Hf": -1.14}, "in_equilibrium_with": ["solid HfN from OQMD", "solid HfS from the Materials Project"]}, "opposite_growth": {"chemical_potentials_from_elements_at_0_K_eV": {"Hf": -3.43}, "in_equilibrium_with": ["N₂ gas at 1000 K and 1 bar", "solid HfS₂ from the Materials Project"], "adds_to_formation_energy_eV": 2.28}, "unpaired_electrons": {"+4": 0, "+3": 1, "+2": 0, "0": 0}, "capture_of_a_carrier": {"charge_before": 3, "captures": "electron", "zero_phonon_line_eV": 1.16, "relaxation_energy_eV": 0.32, "mean_phonon_energy_meV": 59, "huang_rhys_factor": 5.4, "classical_barrier_to_nonradiative_capture_eV": 0.55, "emission_peak_if_radiative_eV": 0.84, "emission_width_at_300_K_eV": 0.36}}, "ground_state": {"method": "r²SCAN", "program": "our DFT code", "energy_above_hull_meV_per_atom": 15, "magnetic_order": "none"}, "notes_on_the_results": {"notes": ["Aligned by the mean electrostatic potential, HSE06's valence-band top lies 0.36 eV below r²SCAN's, and its conduction-band bottom 0.21 eV above r²SCAN's, whose gap is 1.20 eV with the supercell's settings. These values leave out spin–orbit coupling, which hardly changes the ground state's gap. Unless it is said below, a deep level stays put while those edges move, so its depth changes by that edge's shift.", "The level (+2/0) takes more than one electron at once, but there the charge +1 lies 0.01 eV higher, so near that a negative U isn't shown.", "At a charge of +4, it has 6 N at 1.99 to 2.42 Å, and 2 Hf atoms have moved 0.7 to 0.8 Å away from it. At a charge of +3, with one unpaired electron and 54% of the atoms' spin on one Hf, it has 2 N at 2.31 Å, 4 S at 2.34 to 2.78 Å and 2 Hf at 2.69 Å. At a charge of +2, it has 4 S at 2.34 to 2.80 Å, 2 N at 2.35 Å and 2 Hf at 2.66 Å. At a charge of 0, it has 6 N at 2.22 Å and 6 Hf at 2.67 Å.", "From its element at 0 K, whatever else that would form, it costs 1.14 eV less.", "At a charge of +3 the defect can capture an electron from the conduction-band bottom, which frees 1.16 eV. The atoms then move, by 1.8 amu^½ Å in mass-weighted distance, and give 0.32 eV to phonons, so the emission peaks at 0.84 eV. Of that relaxation, 0.18 eV is the correction for the cell's size, mostly for the ions' polarisation beyond it. The motion and its forces are only those within the cell. By the forces that set off that motion, the phonons' mean energy is 59 meV, and so the Huang–Rhys factor is 5.4. That makes the band 0.33 eV wide at half its height in the cold, and 0.36 eV at 300 K. The two states' parabolas cross 0.55 eV up, which is the classical barrier to capture without light. Any error in HSE06's gap passes into these energies. Stiff modes rule the phonons' mean energy, so the Huang–Rhys factor is a lower bound. This isn't the light of a transition within Hf's own d or f shells, which wasn't calculated. In our tests in GaN, this method's emission peaks were 0.15 to 0.9 eV too low.", "Where Hf has a partly filled d or f shell, its levels are less sure, since r²SCAN misplaces such a shell. No run was made at a negative charge, since the search stops where PBEsol shows no level of the defect's own for more electrons, so such a state isn't ruled out.", "The size correction reaches 2.0 eV, so the energy at a charge of +4 is less sure. The charge +3 is stable by only 0.03 eV, which is within this method's error, so it may not be stable at all. Each charge's spin was chosen at a k-point that splits degenerate levels, and in PBEsol unless another came close there, so a higher one may be the true one. Only its likeliest places were calculated, so a lower one may have been missed. Only the nearest neighbours are listed, so longer bonds may be left out.", "The remaining notes are on the crystal's structure and ground state.", "The crystal lies 15 meV per atom above another structure of this formula, one built by analogy with a form of Zr₂N₂S, in space group P6_3/mmc."], "on_the_method": {"known_error": "This sort of defect wasn't checked systematically, but donors' levels deeper than 0.1 eV were 0.4 eV from measured ones on average, and anion vacancies' 0.6 eV; formation energies were 0.5 eV off for Schottky and Frenkel pairs, nearly all in halides, and a like calculation of neutral oxygen vacancies was 0.8 eV off."}}, "run_times": {"this_property": ["Our DFT code, r²SCAN single point (5 atoms, 196 k-points): 5 s on 4 vCPUs (AMD EPYC).", "Our DFT code, HSE06 single point (5 atoms, 243 k-points): 13 s on 16 vCPUs (AMD EPYC).", "Our DFT code, r²SCAN single point with band energies (5 atoms, 320 k-points, bands at 4 k-points): 5 s on 4 vCPUs (AMD EPYC).", "Our DFT code, r²SCAN DFPT Γ-point phonons, permittivity and Born charges with their ground state (5 atoms, 243 k-points, further k-points of its own for the field's response): 32 s on 4 vCPUs (AMD EPYC).", "pydefect, finite-size charge corrections, 20 runs: 2 to 4 s each on 4 vCPUs, summing to 52 s.", "Its runs, timed or not, include those on the perfect crystal, and any on an element, but not those behind its hull of competing phases."]}}